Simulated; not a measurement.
{"formula": "K2FeC4O4", "space_group": "Fddd", "property": "band gap", "method": {"name": "HSE06, without phonons or spin–orbit coupling, but for the values that name the coupling", "program": "dft", "known_error": "In our tests on eight compounds of Cr, Fe, Co or Ni without moments, HSE06's gap was always wider than the measured one, by 0.5 to 2.3 eV, about as much as it lay above plain r²SCAN's."}, "notes": ["If this gap lies between the filled and the empty d levels of Fe, HSE06 may overstate it, since in pyrite it sets such levels over 1 eV farther apart than GW does (Zhang and Jiang, 2021, Front. Chem. 9, 747972).", "HSE06's band edges were sought on its k-mesh, at points where the ground state's bands lie at or near their edges, and where its own levels pointed to a narrower gap. So a place that symmetry doesn't fix is usually taken from those bands, and is only rough.", "Coordinates of k are in the reciprocal axes of the conventional cell."], "values": {"band_gap_eV": 4.64, "gap_type": "indirect", "valence_top_at": "near k = (0.56, 0, 0)", "conduction_bottom_at": "Γ", "least_direct_gap_eV": 4.69, "least_direct_gap_at": "near k = (0.56, 0, 0)", "band_gap_with_spin_orbit_eV": 4.64}, "structure": {"origin_choice": 2, "cell": {"a": 5.538, "b": 11.521, "c": 22.958}, "sites": [["K", "16g", 0.125, 0.125, 0.4483], ["Fe", "8a", 0.125, 0.125, 0.125], ["C", "32h", 0.0739, 0.3009, 0.3305], ["O", "32h", 0.0327, 0.2552, 0.9501]], "relaxed_in": "r²SCAN", "starting_structure": "a measured one from the Crystallography Open Database"}, "ground_state": {"method": "r²SCAN", "program": "dft", "energy_above_hull_meV_per_atom": 330, "band_gap_eV": 3.86, "magnetic_order": "none"}, "notes_on_the_results": {"notes": ["Spin–orbit coupling doesn't change the gap in r²SCAN on this structure, and so is taken not to change HSE06's."]}, "run_times": {"this_property": ["HSE06 single point with band energies (22 atoms, 24 k-points, bands at 2 k-points): 23 s on 16 vCPUs (AMD EPYC).", "r²SCAN+SOC single point with band energies (22 atoms, 32 k-points, with a search for the band edges over many further k-points): 18 s on 16 vCPUs (AMD EPYC).", "Together these used 11 vCPU-minutes.", "Of these, the runs added for a study of the band edges with spin–orbit coupling (methods run: r²SCAN+SOC) used 4.8 vCPU-minutes.", "A calculation may also rest on runs that weren't added for it."]}}